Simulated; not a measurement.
{"formula": "Sr5Bi3", "space_group": "P6_3/mcm", "property": "plasma frequency and Fermi velocity", "method": {"name": "r²SCAN+rVV10", "program": "The DFT code and BoltzTraP2 26.3.1", "known_error": "In our tests on 28 metals, its plasma frequencies missed the measured ones by 13% in the median and were mostly too high, most of all in the magnets Fe and FeSn, at 1.7 and 2.6 times the measured."}, "notes": ["BoltzTraP2 interpolated the bands from 1350 irreducible k-points. The sums over the Fermi surface are at 300 K, without spin–orbit coupling. The plasma frequency is Drude's, unscreened. All electrons are taken to have one mean free path λ, which isn't calculated. Correlations that make electrons heavier are left out.", "These are the figures of the magnetic order that is given, and can change much with that order.", "The remaining notes are on the crystal's structure and ground state.", "r²SCAN+rVV10 can give a metal moments that are too large, or that the real one lacks, and can choose the wrong order."], "caution": "Some of these results are doubtful; see the notes after them.", "values": {"plasma_frequency_eV": 0.52, "rms_fermi_velocity_1e5_m_per_s": 2.67, "resistivity_times_mean_free_path_1e-16_ohm_m2": 554, "lowest_plasma_frequency_eV": 0.33, "highest_plasma_frequency_eV": 0.76, "resistivity_times_mean_free_path_along_best_axis_1e-16_ohm_m2": 291, "resistivity_times_mean_free_path_along_worst_axis_1e-16_ohm_m2": null, "spin_polarisation_of_current_percent": -41}, "structure": {"cell": {"a": 9.672, "c": 7.479}, "sites": [["Sr", "4d", "1/3", "2/3", 0], ["Sr", "6g", 0.2518, 0, 0.25], ["Bi", "6g", 0.6097, 0, 0.25]], "relaxed_in": "r²SCAN+rVV10", "starting_structure": "a calculated one from the Materials Project"}, "ground_state": {"method": "r²SCAN+rVV10", "program": "dft", "energy_above_hull_meV_per_atom": 0, "magnetic_order": "ferromagnetic", "kind_of_order_is_decided_in_this_method": false}, "notes_on_the_results": {"notes": ["The plasma frequency is 0.33 eV in the ab plane and 0.76 along c, with a root mean square of 0.52.", "The resistivity times λ is 1000 × 10⁻¹⁶ Ω m² in the ab plane and 291 along c, with a harmonic mean of 554. A product of over 999 isn't given as a value, since it is only rough, and the k-mesh's noise can make it far too low.", "The mean plasma frequency is 0.28 eV for the majority spin and 0.43 eV for the minority spin, which add in squares. In these sums the two spins have 0.04 and 0.02 states per eV and atom, with root-mean-square velocities of 1.76 and 3.91 × 10⁵ m/s. With one relaxation time, the current's spin polarisation is 41%, in favour of the minority spin.", "In this method it has few carriers, whose number rests on a slight overlap of the bands, so these figures are only rough.", "The remaining notes are on the crystal's structure and ground state.", "The magnetic order is undecided, since a rougher run with opposed spins, which are slight within the atomic spheres, ended near or below parallel spins and wasn't followed up."]}, "run_times": {"this_property": ["r²SCAN+rVV10 single point with band energies, 12 runs (16 atoms, 175 k-points, spin-polarised): from 19 s (bands at 20 k-points) to 2.4 min (bands at 675 k-points) on 16 vCPUs (AMD EPYC), summing to 15 min.", "BoltzTraP2, band interpolation and Boltzmann transport, 6 runs (16 atoms, 9 bands): from 2 s (20 irreducible k-points) to 19 s (1,350 irreducible k-points) on 4 vCPUs (AMD EPYC), summing to 33 s.", "Together these used 4.1 vCPU-hours."]}}